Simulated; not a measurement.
{"series": "added X (1.2 per nm², or 1/8 for each (1×1) cell of the unreconstructed face), on bare HfN(100)", "what_changes": "the halogen X", "about": "These values are gathered from the members' own records, and the series may have further members that aren't given here. A pair of members is compared in the methods that have both. The methods disagree on it if two put it in opposite orders, each by more than any stated margin, and it's otherwise too close to tell if one is within that margin. Signs are counted likewise. A percentage is null where the mean size is within the margin. Agreement between methods doesn't show that they're right.", "quantities": [{"quantity": "the mean energy of 1/2 X₂(g) → X(surface), in eV", "methods_and_checks": ["r²SCAN+rVV10, on the lowest structures that a search on learned potentials and DFT's relaxations found. A mean or a change counts from the starting surface. RPBE and rev-vdW-DF2 are single points on the r²SCAN+rVV10 structures and lattice, and of those only rev-vdW-DF2 has dispersion. The cell keeps the untreated lattice, so a modified layer can be strained. Energies have no zero-point, thermal or spin–orbit terms, and none is a barrier. These values haven't been checked against measurements."], "members": [{"member": "F", "note": "The added atoms lie on the surface, and break none of its back bonds.", "r²SCAN+rVV10": -5.56, "RPBE": -5.01, "rev-vdW-DF2": -5.17}, {"member": "Cl", "note": "The added atoms lie on the surface, and break none of its back bonds.", "r²SCAN+rVV10": -3.78, "RPBE": -3.17, "rev-vdW-DF2": -3.36}, {"member": "Br", "note": "The added atoms lie on the surface, and break none of its back bonds.", "r²SCAN+rVV10": -3.46, "RPBE": -2.81, "rev-vdW-DF2": -3.03}, {"member": "I", "note": "The added atoms lie on the surface, and break none of its back bonds.", "r²SCAN+rVV10": -3.02, "RPBE": -2.35, "rev-vdW-DF2": -2.61}], "agreement": {"margin": 0.03, "all methods": {"on_each_member's_sign": {"agree": 4, "disagree": 0}, "on_each_pair's_order": {"agree": 6, "disagree": 0}}, "RPBE against r²SCAN+rVV10": {"on_each_member's_sign": {"agree": 4, "disagree": 0}, "on_each_pair's_order": {"agree": 6, "disagree": 0}, "mean_difference": 0.62, "mean_absolute_difference_as_percent_of_the_mean_size": 15.7, "mean_absolute_difference_in_changes_between_members_as_percent_of_their_mean_size": 5.0}, "rev-vdW-DF2 against r²SCAN+rVV10": {"on_each_member's_sign": {"agree": 4, "disagree": 0}, "on_each_pair's_order": {"agree": 6, "disagree": 0}, "mean_difference": 0.412, "mean_absolute_difference_as_percent_of_the_mean_size": 10.4, "mean_absolute_difference_in_changes_between_members_as_percent_of_their_mean_size": 1.6}}}, {"quantity": "the change of the work function, in eV", "methods_and_checks": ["r²SCAN+rVV10, on the lowest structures that a search on learned potentials and DFT's relaxations found. A mean or a change counts from the starting surface. RPBE and rev-vdW-DF2 are single points on the r²SCAN+rVV10 structures and lattice, and of those only rev-vdW-DF2 has dispersion. The cell keeps the untreated lattice, so a modified layer can be strained. Energies have no zero-point, thermal or spin–orbit terms, and none is a barrier. These values haven't been checked against measurements."], "members": [{"member": "F", "r²SCAN+rVV10": 0.53, "RPBE": 0.6, "rev-vdW-DF2": 0.55}, {"member": "Cl", "r²SCAN+rVV10": 0.9, "RPBE": 0.99, "rev-vdW-DF2": 0.89}, {"member": "Br", "r²SCAN+rVV10": 1.04, "RPBE": 1.12, "rev-vdW-DF2": 1.0}, {"member": "I", "r²SCAN+rVV10": 1.21, "RPBE": 1.3, "rev-vdW-DF2": 1.15}], "agreement": {"margin": 0.03, "all methods": {"on_each_member's_sign": {"agree": 4, "disagree": 0}, "on_each_pair's_order": {"agree": 6, "disagree": 0}}, "RPBE against r²SCAN+rVV10": {"on_each_member's_sign": {"agree": 4, "disagree": 0}, "on_each_pair's_order": {"agree": 6, "disagree": 0}, "mean_difference": 0.0825, "mean_absolute_difference_as_percent_of_the_mean_size": 9.0, "mean_absolute_difference_in_changes_between_members_as_percent_of_their_mean_size": 3.2}, "rev-vdW-DF2 against r²SCAN+rVV10": {"on_each_member's_sign": {"agree": 4, "disagree": 0}, "on_each_pair's_order": {"agree": 6, "disagree": 0}, "mean_difference": -0.0225, "mean_absolute_difference_as_percent_of_the_mean_size": 3.5, "mean_absolute_difference_in_changes_between_members_as_percent_of_their_mean_size": 12.4}}}, {"quantity": "the energy to take off HfX(g), in eV", "methods_and_checks": ["r²SCAN+rVV10. Each value is one local removal from the lowest structure that a search found, with ligands from within 5 Å. What stays behind was only relaxed, so a value is an upper bound, and can jump by several eV between members with the atom that was within reach and how well its hole heals. All the methods share those structures, so their agreement doesn't make such a jump a trend in etching. None has been checked against a measurement. RPBE and rev-vdW-DF2 are single points on the r²SCAN+rVV10 structures and lattice, and of those only rev-vdW-DF2 has dispersion. The cell keeps the untreated lattice, so a modified layer can be strained. Energies have no zero-point, thermal or spin–orbit terms, and none is a barrier."], "members": [{"member": "F", "note": "Bonds cut: 5 Hf–N. It had 1 of its 1 ligand already.", "r²SCAN+rVV10": 8.13, "RPBE": 6.77, "rev-vdW-DF2": 7.86}, {"member": "Cl", "note": "Bonds cut: 5 Hf–N. It had 1 of its 1 ligand already.", "r²SCAN+rVV10": 8.62, "RPBE": 7.18, "rev-vdW-DF2": 8.38}, {"member": "Br", "note": "Bonds cut: 5 Hf–N. It had 1 of its 1 ligand already.", "r²SCAN+rVV10": 8.77, "RPBE": 7.29, "rev-vdW-DF2": 8.53}, {"member": "I", "note": "Bonds cut: 5 Hf–N. It had 1 of its 1 ligand already.", "r²SCAN+rVV10": 9.0, "RPBE": 7.47, "rev-vdW-DF2": 8.78}], "agreement": {"margin": 0.03, "all methods": {"on_each_member's_sign": {"agree": 4, "disagree": 0}, "on_each_pair's_order": {"agree": 6, "disagree": 0}}, "RPBE against r²SCAN+rVV10": {"on_each_member's_sign": {"agree": 4, "disagree": 0}, "on_each_pair's_order": {"agree": 6, "disagree": 0}, "mean_difference": -1.45, "mean_absolute_difference_as_percent_of_the_mean_size": 16.8, "mean_absolute_difference_in_changes_between_members_as_percent_of_their_mean_size": 19.9}, "rev-vdW-DF2 against r²SCAN+rVV10": {"on_each_member's_sign": {"agree": 4, "disagree": 0}, "on_each_pair's_order": {"agree": 6, "disagree": 0}, "mean_difference": -0.242, "mean_absolute_difference_as_percent_of_the_mean_size": 2.8, "mean_absolute_difference_in_changes_between_members_as_percent_of_their_mean_size": 5.4}}}]}